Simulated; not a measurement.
{"formula": "MgFe4B4", "space_group": "P4_2/n", "property": "magnetic ground state among collinear orders", "method": {"name": "r²SCAN", "program": "dft", "known_error": "On metals of V to Ni other than oxides and halides in our tests, it told rightly whether a magnet has a net moment or is an antiferromagnet in 82 of 96, made strong magnets' net moments 14% too large on average, and gave moments to 13 of 22 that have no magnetic order. Its competing phases and elements may have used any of our builds. Put on one zero, their energies agreed within 0.13 meV per atom in nine of ten, but about one magnetic run in fifty ended in another state."}, "notes": ["The moments are spins alone, and a site's is that within a sphere whose radius is about 0.4 of its atom's shortest bond.", "r²SCAN puts the magnetic metals Cr, Fe and Co too low in energy beside many of their compounds, so one that has been made can seem unstable, most of all where that element is among its competing phases.", "Plain r²SCAN's moments in the antiferromagnetic metals that we tested were about right where the measured ones are large, but 1 to 2 μB too high where those are about 2 μB or less. Plain r²SCAN also gives moments, small or large, to many metals that have no magnetic order."], "caution": "Some of these results are doubtful; see the notes after them.", "values": {"magnetic_order": "antiferromagnetic", "kind_of_order_is_decided_in_this_method": true, "net_moment_μB_per_formula_unit": 0.0, "site_moments_μB": {"Mg": [0.03, -0.03], "Fe": [1.61, -1.61]}, "list_of_orders": [{"order": "the ground state's order (spins opposed in none of the Fe–Fe pairs at 2.47 Å, all at 2.49 Å, half at 2.63 Å and all at 3.84 Å)", "energy_meV_per_magnetic_atom": -13.7}, {"order": "spins opposed in none of the Fe–Fe pairs at 2.47 Å, all at 2.49 Å, half at 2.63 Å and half at 3.84 Å", "energy_meV_per_magnetic_atom": -9.7}, {"order": "spins opposed in none of the Fe–Fe pairs at 2.47 Å, all at 2.49 Å, half at 2.63 Å and none at 3.84 Å", "energy_meV_per_magnetic_atom": -7.0}, {"order": "parallel spins", "energy_meV_per_magnetic_atom": 0}, {"order": "spins opposed in all of the Fe–Fe pairs at 2.47 Å, none at 2.49 Å, none at 2.63 Å and all at 3.84 Å", "energy_meV_per_magnetic_atom": 47}]}, "structure": {"origin_choice": 2, "cell": {"a": 6.798, "c": 3.898}, "sites": [["Mg", "2a", 0.25, 0.25, 0.25], ["Fe", "8g", 0.1193, 0.6246, 0.1293], ["B", "8g", 0.0669, 0.9278, 0.1363]], "relaxed_in": "r²SCAN", "starting_structure": "a calculated one from the Alexandria database"}, "ground_state": {"method": "r²SCAN", "program": "dft", "energy_above_hull_meV_per_atom": 82}, "notes_on_the_results": {"notes": ["By their coarse meshes of k-points, the list's energies can be several meV off.", "Spins are opposed in all of the Fe–Fe pairs at 2.46 Å and in none at 2.55 Å.", "This is the lowest state found from 36 collinear starts. The list's distances and energies, per Fe, are from rougher runs with fewer k-points, on the structure relaxed from parallel spins. With the two compared states relaxed and with the full k-points, this state lies 33 meV per Fe below parallel spins. The list leaves out further states, from +56 up."]}}